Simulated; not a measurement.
{"formula": "Ca2AuZn4Si3", "space_group": "P-4m2", "property": "optical response and colour of a metal", "method": {"name": "r²SCAN", "program": "dft", "known_error": "In our tests on 21 metals, its reflectance near 633 nm missed the measured one by 4 percentage points in the median, but by 19 to 28 in copper, TiN and AuAl₂, and in an earlier test by 38 in VN."}, "notes": ["The spectrum is that of independent particles, without local fields or spin–orbit coupling. The free electrons' damping isn't calculated, but taken as 0.1 eV. The transitions between bands are smeared by 0.1 eV, and their lifetimes, which would smooth peaks and dips, are left out.", "A reflectance is a flat surface's at normal incidence, and the colour is that of its mirror reflection in daylight. They and ε are means over polarisations. The film is free-standing and has that mean ε, and the sunlight is AM1.5G. The sphere is far smaller than the wavelength, and a value for a range is a mean over photon energy. The dip is the lowest clear local minimum from 390 to 750 nm, and its place is only rough.", "The lowest plasmon is taken as the first energy at which ε₁ rises through zero with an ε₂ under 2, or under 5 if that zero is sharp. The strongest peak of energy loss can lie far higher. Over 8 eV ε₁ often grazes zero, so the plasmon can be many eV wide, and another zero could have counted. Its energy hasn't been tested against measurement."], "structure": {"cell": {"a": 4.103, "c": 10.743}, "sites": [["Ca", "2g", 0, 0.5, 0.2522], ["Au", "1a", 0, 0, 0], ["Zn", "1c", 0.5, 0.5, 0.5], ["Zn", "1d", 0, 0, 0.5], ["Zn", "2g", 0, 0.5, 0.857], ["Si", "1b", 0.5, 0.5, 0], ["Si", "2g", 0, 0.5, 0.6351]], "relaxed_in": "r²SCAN", "starting_structure": "a calculated one from the Alexandria database"}, "values": {"unscreened_plasma_energy_of_free_electrons_eV": 4.66, "least_unscreened_plasma_energy_over_polarisations_eV": 2.43, "polarisation_of_plasmon_and_onset": "across c", "lowest_plasmon_eV": 14.0, "interband_onset_eV": null, "reflectance_percent": {"450 nm": 53, "550 nm": 46, "633 nm": 43, "650 nm": 43}, "permittivity_at_633_nm": {"ε1": 5.2, "ε2": 15}, "dip_in_reflectance": {"wavelength_nm": 610, "reflectance_percent": 42}, "interband_ε2": {"0.5 eV": 22, "0.75 eV": 19, "1 eV": 19, "1.25 eV": 14, "1.5 eV": 14, "2 eV": 15, "3 eV": 22, "5 eV": 7.3}, "colour_CIELAB": {"L*": 73, "a*": -1, "b*": -7, "C*": 7}, "sunlight_absorbed_by_an_opaque_piece_percent": 45, "daylight_through_a_10_nm_film_percent": 26, "width_of_hyperbolic_range_eV": 0.33, "absorption_of_a_small_sphere_in_water_um2_per_um3": {"400 to 700 nm": 11, "700 to 1350 nm": 7.9}, "mean_interband_ε2_from_800_to_2500_nm": 17}, "ground_state": {"method": "r²SCAN", "program": "dft", "energy_above_hull_meV_per_atom": 66, "magnetic_order": "none"}, "notes_on_the_results": {"notes": ["The free electrons' plasma energy is 4.66 eV (5.4 across c and 2.4 along c). The plasmon is given for light polarised across c, where the crystal conducts best. That polarisation's ε₁ first rises through zero at 1.63 eV, but with an ε₂ of 9.8 that is too damped to count as a plasmon. The lowest zero that is sharp, or has little loss, is the plasmon at 14.00 eV.", "Up to 8 eV, the mean ε₂ of the transitions between bands has a local peak of 23 at 2.7 eV. For light polarised across c, the ε₂ of the transitions between bands is already over 1 at 0.3 eV, the lowest energy that is looked at, so no onset is given. A clear window, in which it stays under 1 just above the plasmon, is looked for only where the plasmon lies under 5 eV.", "At 633 nm, by axis, ε is 6.1 + 9.8i across c and 3.4 + 27i along c. Depending on the polarisation, it reflects 36% across c and 56% along c, a contrast of 21 points by the unrounded values.", "Between 0.5 and 5 eV, a small sphere of it in water absorbs with its most prominent peak at 1.64 eV, where its cross-section for each volume is 12 μm² per μm³ and ε is 0.11 + 9.8i for the polarisation that absorbs most. By 5 eV that cross-section has risen further, to 73. The sphere's plasmon needs ε₁ near −3.5 and a small ε₂.", "From 0.57 eV to 0.90 eV the crystal is hyperbolic: ε₁ is negative for one polarisation and positive for another, and in both larger in size than ε₂. The loss matters least at 0.69 eV, where ε is −50 + 28i across c and 23 + 17i along c. Its lower end is set by the positive ε₁, and just beyond it ε is 15 + 15i along c. Its upper end is set by the positive ε₁, and just beyond it ε is 24 + 24i along c."]}, "run_times": {"this_property": ["r²SCAN single point with independent-particle optics (10 atoms, 324 k-points, 162-point k-mesh for the optics, 115 bands, k·p interpolation between the k-points): 90 s on 4 vCPUs (AMD EPYC)."]}}